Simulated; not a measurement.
{"formula": "Mg2Pd8Ag", "space_group": "C2/m", "property": "relaxed structure and formation energy", "method": {"name": "r²SCAN", "program": "dft", "known_error": "On alloys and other crystals with few anions or none in our tests, it missed measured formation enthalpies by 0.05 eV per atom and volumes by 1.5% on average. Its competing phases and elements may have used any of our builds. Put on one zero, their energies agreed within 0.13 meV per atom in nine of ten, but about one magnetic run in fifty ended in another state."}, "notes": ["A learned potential took the relaxation's first steps, and DFT finished it. No distortion of lower symmetry was looked for, except any that an order of spins or orbitals brings, so the crystal may be unstable against one.", "The hull is built from a list of measured and predicted phases of these elements, in the same method. Most of those were relaxed by a learned potential and then loosely by DFT, which in a few left the potential's cell as it was.", "In our tests the cohesive energies of 22 transition metals missed by 0.4 eV per atom on average, and a compound carries its elements' errors in proportion.", "The states at the Fermi level are averaged over about 0.1 eV.", "A label such as Pd1 counts that element's sites, in the structure's order.", "The formation energy is relative to hcp Mg, fcc Pd (ferromagnetic in r²SCAN, unlike the real metal; the moments lower that metal by about 10 meV per Pd atom) and fcc Ag.", "Our list of phases has no other structure of this formula, so none was compared."], "structure": {"cell": {"a": 14.039, "b": 3.987, "c": 6.302, "beta": 106.99}, "sites": [["Mg", "4i", 0.2757, 0, 0.3483], ["Pd", "4i", 0.0952, 0, 0.4585], ["Pd", "4i", 0.1807, 0, 0.9096], ["Pd", "4i", 0.3581, 0, 0.8065], ["Pd", "4i", 0.4551, 0, 0.2754], ["Ag", "2a", 0, 0, 0]], "relaxed_in": "r²SCAN", "before_relaxation": {"source": "a calculated one from the Alexandria database", "space_group": "C2/m", "cell": {"a": 14.173, "b": 4.027, "c": 6.355, "beta": 106.83}, "sites": [["Mg", "4i", 0.2757, 0, 0.348], ["Pd", "4i", 0.0955, 0, 0.459], ["Pd", "4i", 0.1807, 0, 0.9099], ["Pd", "4i", 0.3581, 0, 0.8064], ["Pd", "4i", 0.4553, 0, 0.2756], ["Ag", "2a", 0, 0, 0]]}}, "values": {"formation_energy_eV_per_atom": -0.335, "energy_above_hull_meV_per_atom": 27, "cohesive_energy_eV_per_atom": 3.89, "band_gap_eV": 0.0, "states_at_fermi_level_per_eV_per_atom": 0.69, "unenhanced_sommerfeld_coefficient_mJ_per_K2_per_mol_of_atoms": 1.62, "density_g_per_cm3": 9.92, "volume_Å3_per_atom": 15.33, "magnetic_order": "none", "dimensions_of_bonding": 3, "is_polar": false, "nearest_neighbours_Å": {"Mg–Pd": 2.69, "Pd–Ag": 2.76}, "neighbours": {"Mg": "10 Pd at 2.69 to 2.82 Å and 2 Mg at 2.99 Å [cuboctahedron]", "Pd1": "3 Mg (2 at 2.73 and 1 at 2.82 Å), 8 Pd at 2.74 to 2.87 Å and 1 Ag at 2.81 Å [cuboctahedron]", "Pd2": "3 Mg (1 at 2.70 and 2 at 2.75 Å), 8 Pd at 2.74 to 2.84 Å and 1 Ag at 2.76 Å [cuboctahedron]", "Pd3": "3 Mg (2 at 2.72 and 1 at 2.78 Å), 7 Pd at 2.75 to 2.87 Å and 2 Ag at 2.83 Å [cuboctahedron]", "Pd4": "1 Mg at 2.69 Å, 9 Pd at 2.74 to 2.87 Å and 2 Ag at 2.83 Å [cuboctahedron]", "Ag": "12 Pd (2 at 2.76, 2 at 2.81 and 8 at 2.83 Å) [cuboctahedron]"}, "shortest_distances_of_other_pairs_Å": {"Mg–Ag": 3.85, "Ag–Ag": 3.99}, "lowest_mixture_of_other_formulas": [{"formula": "MgPd3", "space_group": "I4/mmm", "share_of_atoms": 0.545, "formation_energy_eV_per_atom": -0.471, "structure_is_from": "the Materials Project"}, {"formula": "MgPd5", "space_group": "Cmmm", "share_of_atoms": 0.273, "formation_energy_eV_per_atom": -0.334, "structure_is_from": "Alexandria"}, {"formula": "PdAg", "space_group": "R-3m", "share_of_atoms": 0.182, "formation_energy_eV_per_atom": -0.076, "structure_is_from": "the Materials Project"}], "energy_above_that_mixture_meV_per_atom": 27}, "notes_on_the_results": {"notes": ["No lower state came from starting with parallel or opposed spins."]}, "run_times": {"relaxation_and_ground_state": ["The learned potential PET-MAD, first guess at the structure, which DFT may not use (11 atoms): 13 s on 4 vCPUs (Intel Xeon).", "r²SCAN single point, 2 runs (11 atoms): 16 s (200 k-points, light settings) and 22 s (72 k-points, spin-polarised) on 4 vCPUs (AMD EPYC).", "r²SCAN single point, 12 runs (11 atoms): from 7 s to 18 s (both of those: 200 k-points, spin-polarised, light settings) on 16 vCPUs (AMD EPYC), summing to 2.7 min.", "r²SCAN relaxation (11 atoms, 240 k-points, 4 steps): 15 s on 16 vCPUs (AMD EPYC).", "r²SCAN single point with band energies (11 atoms, 300 k-points, bands at 348 k-points): 22 s on 16 vCPUs (AMD EPYC).", "Together these used 56 vCPU-minutes."]}}